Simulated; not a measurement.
{"formula": "Ca2Pt4P3", "space_group": "I-4m2", "property": "orbital make-up of the electronic states", "method": {"name": "r²SCAN, with Löwdin's projections of the states", "program": "our DFT code", "known_error": "In our tests on 61 crystals, our DFT code and VASP agreed within 0.05 eV on a centre and 1 point on a share nine times in ten, but another choice of orbitals often changes a share by 10 to 60% of itself, and typically moves a centre by 0.1 eV, or by 0.3 for an early metal's d and 0.7 for a metal's p."}, "notes": ["Our DFT code projects the states on free atoms' orbitals, made orthogonal by Löwdin's method, and our own script averages over energy, so counts and shares are approximate.", "A shell's centre is the mean energy of the middle 80% of its filled states, over all its element's atoms, and its marks are the means around their 10% and 90% points. Its count includes its share of the bonds, so a formally empty shell has one too.", "Energies are from the Fermi level, and states are counted down to −12 eV, or −17 for P 3p. A shell may have gaps between its marks, so its centre is a mean and needn't be a level. Weight in a distant band can pull a mark far out, and the centre too.", "Densities of states are of both spins, and are converged to about 5%, except beside narrow peaks and in dips. Those at the Fermi level are averaged over about 0.1 eV, so beside a steep edge they take in its tail.", "The rest of the states lies in shells that aren't named, such as most elements' outer s, or in no orbital, as between the atoms. Most metals' empty p shells aren't projected on, so their neighbours' counts and shares take in part of that weight.", "The empty d shell of Ca is projected on for the shares, and not for the counts.", "The d shell of Ca is wide enough to take in part of the neighbours' states, so its weight at the Fermi level can be too high.", "These states are calculated without spin–orbit coupling, which would split Pt 5d."], "values": {"filled_shells": {"Pt 5d": {"electrons_per_atom": 9.0, "centre_eV": -3.89, "lower_mark_eV": -6.3, "upper_mark_eV": -1.8}, "P 3p": {"electrons_per_atom": 3.9, "centre_eV": -4.81, "lower_mark_eV": -7.5, "upper_mark_eV": -1.0}}, "states_at_the_fermi_level_per_eV_per_atom": 0.58, "mean_states_per_eV_per_atom_in_ranges_from_the_fermi_level": {"−1.5 to 0 eV": 0.41, "−0.3 to 0 eV": 0.5, "0 to 0.3 eV": 0.37, "0 to 1.5 eV": 0.25}, "shares_at_the_fermi_level_percent": {"Pt 5d": 55, "P 3p": 27, "Ca 3d": 8, "the rest": 10}, "states_at_the_fermi_level_per_eV_per_atom_of_its_element": {"Ca 3d": 0.21, "Pt 5d": 0.72, "P 3p": 0.46}}, "structure": {"cell": {"a": 4.106, "c": 19.044}, "sites": [["Ca", "4e", 0, 0, 0.1292], ["Pt", "4e", 0, 0, 0.306], ["Pt", "4f", 0, 0.5, 0.5], ["P", "2c", 0, 0.5, 0.25], ["P", "4e", 0, 0, 0.4258]], "relaxed_in": "r²SCAN", "starting_structure": "a calculated one, made by putting other elements into a structure from the Materials Project or the Crystallography Open Database and relaxing it with the learned potential PET-OMat"}, "ground_state": {"method": "r²SCAN", "program": "our DFT code", "energy_above_hull_meV_per_atom": 12, "magnetic_order": "none"}, "notes_on_the_results": {"notes": ["Within 1.5 eV of the Fermi level the density of states, per eV and atom and averaged over about 0.1 eV, is highest (0.60) at −0.05 eV. It stays above half of that from −0.28 to +0.28 eV. Within 1.5 eV of the Fermi level it is lowest (0.19) at +1.25 eV."]}, "run_times": {"this_property": ["Our DFT code, r²SCAN single point with density of states, 2 runs (9 atoms, 9×9×9 k-mesh, 16×16×16 k-mesh for the density of states): 37 to 41 s each on 16 vCPUs (AMD EPYC).", "Of these, the runs added for the analysis of the shells (methods run: r²SCAN) used 9.9 vCPU-minutes.", "Of these, the runs added for the analysis of the Fermi level (methods run: r²SCAN) used 11 vCPU-minutes.", "A calculation may also rest on runs that weren't added for it."]}}